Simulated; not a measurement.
{"formula": "Cr2O3", "space_group": "R-3c", "property": "the electronic and static permittivities, Born charges and optical vibrations at Γ", "method": {"name": "the dielectric response, starting from the crystal as relaxed in r²SCAN+D4", "program": "our DFT code", "run_in": "r²SCAN+D4, with HSE06's ε∞", "as_run": ["Our DFT code calculated the vibrations at Γ and the Born charges in r²SCAN+D4, from the forces and the Berry phases with atoms moved, for the relaxed crystal, in its magnetic order. Perturbation theory here doesn't take that functional with spin, so the electronic permittivity is HSE06's, on the same structure. In our tests HSE06's electronic permittivity was 5% below the measured one in MnO, and 7 to 25% below PBEsol+U's in four oxides."], "by_quantity": ["birefringence: HSE06, on the structure from r²SCAN+D4, of the electrons alone, at long wavelengths; in size", "electronic permittivity: HSE06, on the structure from r²SCAN+D4", "refractive index: HSE06, on the structure from r²SCAN+D4, of the electrons alone, at long wavelengths"], "in_general": "Perturbation theory gives the electronic permittivity and, except in most magnets, the Born charges. Where it can't take the ground state's functional, another stands in. Harmonic vibrations give the ions' part. Against measurements, r²SCAN's electronic permittivity was typically 5% off (HSE06's 2%), at worst 31% high or 66% low, and the top frequency 3%. Across 120 crystals, r²SCAN's static permittivity was typically 4% off below 20, and 21% above. Our DFT code gives the electrons' response and force constants. A repeat uses VASP. Our own scripts take slopes where runs give only forces or Berry phases, impose symmetry and sum rules, find the modes, and apply Gonze and Lee's formulas."}, "notes": ["Our DFT code calculated the vibrations at Γ and the Born charges in r²SCAN+D4, from the forces and the Berry phases with atoms moved, for the relaxed crystal, in its magnetic order. Perturbation theory here doesn't take that functional with spin, so the electronic permittivity is HSE06's, on the same structure. In our tests HSE06's electronic permittivity was 5% below the measured one in MnO, and 7 to 25% below PBEsol+U's in four oxides."], "structure": {"cell": {"a": 4.929, "c": 13.605}, "sites": [["Cr", "12c", 0, 0, 0.1531], ["O", "18e", 0.3078, 0, 0.25]], "relaxed_in": "r²SCAN+D4", "starting_structure": "a measured one from the Crystallography Open Database"}, "values": {"electronic_permittivity": "5.27 (in HSE06, on the structure from r²SCAN+D4)", "static_permittivity": 10.2, "refractive_index": "2.296 (in HSE06, on the structure from r²SCAN+D4)", "birefringence": "0.044 (in HSE06, on the structure from r²SCAN+D4)", "lowest_optical_vibration_at_Γ_in_cm⁻¹": "261 (in r²SCAN+D4)", "highest_vibration_at_Γ_without_the_longitudinal_shift_in_cm⁻¹": "680 (in r²SCAN+D4)", "highest_vibration_at_Γ_with_the_longitudinal_shift_in_cm⁻¹": 755}, "notes_on_the_results": {"notes": ["Electronic permittivity ε∞, with the ions held: 5.20 in the plane of a and b and 5.41 along c, with a mean of 5.27. Well below the gap and above the vibrations, the mean gives a refractive index of 2.296, and the birefringence is 0.044, with the higher index for a field along c.", "Born charges in e, as means over directions: Cr +3.17, O −2.12 (principal values −2.89, −2.41 and −1.05).", "Static permittivity, with the ions free and the cell held: 9.60 in the plane of a and b and 11.4 along c, with a mean of 10.2. Of the 4.92 that the ions add to the mean, 2.35 comes from the vibration at 532 cm⁻¹ (kinetic energy 79% O and 21% Cr), 1.47 from that at 536 cm⁻¹ (84% O and 16% Cr) and 0.53 from that at 624 cm⁻¹ (91% O). The lowest vibration that adds 0.1 or more is at 407 cm⁻¹ (84% O and 16% Cr), and adds 0.52. The polar vibrations' mean frequency, weighted by what each adds and taken over inverse squares, is 521 cm⁻¹.", "Optical vibrations at Γ, without the longitudinal shift, run from 261 to 680 cm⁻¹, and number 27. The lowest one's kinetic energy is 96% Cr, and the highest one's 100% O. With the field that a long polar wave brings, the highest frequency in any direction is 755 cm⁻¹, and that vibration's kinetic energy is 72% O and 28% Cr.", "For comparison, the crystal was relaxed again and calculated wholly in PBEsol, with a U of 2.8 eV on Cr, without dispersion forces. Its volume there is 1.1% larger. That gives a mean electronic permittivity of 6.67 and a static one of 11.2, with the lowest vibration at 257 cm⁻¹."]}, "run_times": {"this_calculation": ["Our DFT code, r²SCAN+D4 finite-difference Γ-point phonons with their ground state (10 atoms, 196 k-points, spin-polarised): 1.7 min on 16 vCPUs (Intel Xeon).", "Our DFT code, r²SCAN+D4 single point with Berry-phase polarisation (10 atoms, 6×6×6 k-mesh, spin-polarised): 21 s on 4 vCPUs (AMD EPYC).", "Our DFT code, r²SCAN+D4 single point with Berry-phase polarisation, 5 runs (10 atoms, 6×6×6 k-mesh, spin-polarised): 22 to 43 s each on 16 vCPUs (AMD EPYC), summing to 2.6 min.", "Our DFT code, HSE06 single point (10 atoms, 4×4×4 k-mesh, spin-polarised): 21 s on 16 vCPUs (AMD EPYC).", "Our DFT code, HSE06 DFPT permittivity and Born charges with their ground state (10 atoms, 4×4×4 k-mesh, spin-polarised): 6.0 min on 16 vCPUs (AMD EPYC).", "Our DFT code, PBEsol+U single point, 2 runs (10 atoms, spin-polarised): 12 s (100 k-points) and 62 s (432 k-points) on 4 vCPUs (Intel Xeon).", "Our DFT code, PBEsol+U relaxation (10 atoms, 100 k-points, spin-polarised, 6 steps): 26 s on 4 vCPUs (Intel Xeon).", "Our DFT code, PBEsol+U single point with band energies, 3 runs (10 atoms, 432 k-points, spin-polarised): from 32 s (bands at 31 k-points) to 1.7 min (bands at 92 k-points) on 4 vCPUs (Intel Xeon), summing to 3.6 min.", "Our DFT code, PBEsol+U DFPT Γ-point phonons, permittivity and Born charges with their ground state (10 atoms, 196 k-points, spin-polarised): 5.8 min on 16 vCPUs (Intel Xeon).", "Together these used 4.8 vCPU-hours."]}}